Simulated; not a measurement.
{"formula": "C3H5N3O2", "space_group": "Pna2_1", "property": "Bader charges", "method": {"name": "r²SCAN+rVV10, with Bader's analysis of the density", "program": "our DFT code", "known_error": "In our tests on over 100 crystals, our DFT code's and VASP's mean charges of an element differed by 0.01 e in the median, and by about 0.3 e at most, in perchlorates, where our DFT code's match a calculation with all the electrons."}, "notes": ["Sites are numbered by element in the order of the structure's list, and are given only where an element's atoms differ by 0.05 e or more.", "A Bader charge is not an oxidation state: in a salt it's usually smaller, and in an alloy it also counts how the atoms share the space.", "Our own script averages the atoms' charges, and gives any maximum of the density on a bond between two like atoms of a non-metal or metalloid to those atoms.", "The remaining notes are on the crystal's structure and ground state.", "In a crystal of molecules, the gap in r²SCAN+rVV10 was typically 35 to 45% narrower than by G₀W₀ in our tests."], "caution": "The crystal's structure or ground state is in some doubt; see the notes after the results.", "values": {"mean_charges_e": {"C": 1.44, "H": 0.28, "O": -1.27, "N": -1.05}, "charges_of_unlike_sites_e": {"C1": 1.98, "C2": 0.33, "C3": 1.99, "H1": 0.56, "H2": 0.06, "H3": 0.07, "H4": 0.11, "H5": 0.57, "N1": -0.89, "N2": -0.91, "N3": -1.34}, "mean_basin_volumes_Å3": {"C": 5.8, "H": 4.4, "O": 18.4, "N": 12.3}}, "structure": {"cell": {"a": 18.895, "b": 6.703, "c": 3.646}, "sites": [["C", "4a", 0.096, 0.0594, 0], ["C", "4a", 0.1193, 0.583, 0.4339], ["C", "4a", 0.1859, 0.8998, 0.2848], ["H", "4a", 0.0204, 0.854, 0.2058], ["H", "4a", 0.074, 0.5726, 0.6179], ["H", "4a", 0.1117, 0.4813, 0.2036], ["H", "4a", 0.1673, 0.5423, 0.5817], ["H", "4a", 0.2009, 0.1805, 1.0248], ["O", "4a", 0.0616, 0.189, 0.8361], ["O", "4a", 0.2455, 0.866, 0.4082], ["N", "4a", 0.0722, 0.8778, 0.1142], ["N", "4a", 0.127, 0.7859, 0.3084], ["N", "4a", 0.1658, 0.069, 0.0966]], "relaxed_in": "r²SCAN+rVV10", "starting_structure": "a measured one from the Crystallography Open Database"}, "ground_state": {"method": "r²SCAN+rVV10", "program": "our DFT code", "energy_above_hull_meV_per_atom": 161, "magnetic_order": "none"}, "notes_on_the_results": {"notes": ["The remaining notes are on the crystal's structure and ground state.", "Its volume ends 8% smaller and its cell's c ends 6% shorter than in the measured structure from which it began. The calculation leaves out thermal and zero-point expansion.", "Another structure of this formula, a measured one (COD 4508921) in space group P-1, made of separate C₃H₃O₄ and C₃H₇N₆ groups, lies 101 meV per atom below the crystal."]}, "run_times": {"this_property": ["Our DFT code, r²SCAN+rVV10 single point with Bader charges (52 atoms, 100 k-points): 50 s on 16 vCPUs (Intel Xeon)."]}}